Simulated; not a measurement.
{"formula": "Mg2CoWO6", "space_group": "R3", "property": "band gap", "method": {"name": "HSE06, without phonons or spin–orbit coupling, but for the values that name the coupling", "program": "dft", "known_error": "In our tests on 44 magnetic insulators of 3d metals, HSE06 missed the measured gap, mostly an edge of absorption, by 0.7 eV on average, and was usually too wide."}, "notes": ["Whether the gap is direct is judged in the zone of the magnetic cell, which is twice as large as the crystal's primitive cell and folds its bands.", "Excitations within a partly filled d shell can absorb light far below this gap.", "That is with the moments along c, and is only an estimate, since a magnet's band edges may be other states in the two methods.", "The remaining notes are on the crystal's structure and ground state.", "r²SCAN+U can choose the wrong magnetic order, or give one to a crystal that really has none."], "values": {"band_gap_eV": 3.53, "gap_type": "indirect, but nearly direct", "least_direct_gap_eV": 3.55, "band_gap_with_spin_orbit_eV": 3.45, "sizes_of_the_largest_moments_within_atomic_spheres_μB": {"Co": 2.58}}, "structure": {"cell": {"a": 5.14, "c": 13.889}, "sites": [["Mg", "3a", 0, 0, 0], ["Mg", "3a", 0, 0, 0.5012], ["Co", "3a", 0, 0, 0.2165], ["W", "3a", 0, 0, 0.7052], ["O", "9b", 0.0286, 0.6963, 0.7701], ["O", "9b", 0.0439, 0.3744, 0.2775]], "relaxed_in": "r²SCAN+U (U = 2.3 eV on Co and 3 eV on W)", "starting_structure": "a calculated one from the Alexandria database"}, "ground_state": {"method": "r²SCAN+U", "program": "dft", "energy_above_hull_meV_per_atom": 30, "band_gap_eV": 2.81, "band_gap_with_spin_orbit_eV": 2.73, "magnetic_order": "antiferromagnetic"}, "notes_on_the_results": {"notes": ["The gap with spin–orbit coupling is HSE06's, less the 0.08 eV that the coupling takes from the gap in r²SCAN+U on this structure."]}, "run_times": {"this_property": ["HSE06 single point (20 atoms, 32 k-points, spin-polarised): 26 s on 16 vCPUs (AMD EPYC)."]}}